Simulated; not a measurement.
{"material": "amorphous SiO₂/largely crystalline HfO₂ with an oxide layer of Ho, at 10.9×10¹⁴ cations/cm²", "family": "thinner and thicker dipole layers between amorphous silica and largely crystalline hafnia", "design": {"dopant": "Ho", "codopant": null, "share": 50, "cations": 12}, "added_cations_1e14_per_cm2": {"Ho": 10.88}, "method": "Learned potentials made this structure. NEP89 quenched the two films, and PET-MAD relaxed them, and then, with every mass set to 25 u, melted the middle of the stack at 5000 K, held it at 3200 K for 4.5 ps, cooled it to 1400 K in 9 ps and then to 100 K, and relaxed it. r²SCAN in our DFT code at 500 eV (PAW, Γ point, dipole correction) then relaxed it for up to 12 steps, towards 0.12 eV/Å. Atoms tagged 0 stayed where the potentials put them, and those tagged 2 moved as one body. The undoped stacks' and crystalline oxides' values were calculated beforehand in our DFT code, with the same PAW files. A threshold shift is the vacuum step of a blank, which is the same stack with a layer of HfO₂, less this stack's. The learned potential is poor for open 4f shells, so it melted Y in place of Ho, and only the DFT relaxation tells the two apart. There Ho is trivalent, with its 4f electrons held in the core, so their levels are left out of the gap. The blank's layer has as many cations as this one. What HSE06 adds to the blank is taken from a blank with eight. No cell was tested for whether bonds still join the silica to the hafnia.", "check_against_measurements": "At this dose the method failed its check. With La, Al and Y, mean shifts from the blank were 0.37 V off, where predicting no shift gives 0.29, though the three came out in the measured order. From the stack with no layer, which wasn't the check's zero, they were 0.20 V off. The measured values were interpolated or scaled from other doses, and the other elements and quantities are unchecked at this one. No measured shift was compared for Ho.", "limits": "There is no silicon channel, gate metal or fixed charge, and the layer was put at the interface by hand. The potentials have no explicit long-range electrostatics. PET-MAD's energies favour large dipoles more than r²SCAN's do, so it probably exaggerates differences between layers. The slab's free faces can set its gap. The melt's height is fixed by an assumed volume for each oxide, which the added thickness mostly repeats.", "note": "This is one small glass. Its step scatters from glass to glass by 0.6 to 1.2 V, depending on the layer, so only the mean of many is a prediction. A state's shares are as our DFT code divides it among the atoms, and another division would give other shares.", "caution": "Some of these results are doubtful; see the notes after them.", "zero_of_the_shifts": "The blank only adds HfO₂ to HfO₂, which should shift nothing, yet its vacuum step lies 0.41 ± 0.05 V from that of the stack with no layer, for an unknown cause. So the zero of these shifts is unsure by about that much, and those from the blank were mostly more negative than the measured ones.", "threshold_shift_of_all_cells_V": {"mean": -0.715, "standard_error": 0.075, "cells": 128, "mean_from_the_stack_with_no_layer": -0.305}, "r2SCAN": {"vacuum_step_hafnia_less_silica_eV": -0.534, "slab_gap_eV": 4.119, "highest_filled_state_shares": {"O": 0.95, "Si": 0.0, "Hf": 0.03, "Ho": 0.02}, "lowest_empty_state_shares": {"O": 0.62, "Si": 0.06, "Hf": 0.13, "Ho": 0.18}, "threshold_shift_V": -0.903, "largest_force_left_eV_per_angstrom": 0.12, "dopants": {"Ho": {"effective_coordination_number": 5.11, "oxygen_bond_angstrom": 2.231, "share_of_its_oxygens_on_Si": 0.51, "share_of_its_oxygens_on_Hf": 0.56}}, "Si_O_Si_bridges": 37, "oxygens_on_one_Si": 23, "O_O_bonds": 0}, "structure_from_the_learned_potentials": {"cell_angstrom": [10.5, 10.5, 31.0], "elements": "O O O O Si O Si O O O O O Si O O Si Si Si O Si Si O O O Si O Si O O Si O O O Si O O O O O Si Si O O Si O O O O O Si Si O O O O O O Si Si O Si O O O Si Si O O Si O O Si O Hf Hf O O O O O O O O O O O O Hf O O Hf Hf O O O Hf Hf O O Hf O Hf Hf O Hf Hf Hf Hf O O Hf O Hf O O O O O O O O O O Hf O O O O Hf Hf Hf Hf O O O O Hf O Hf O O Hf O O O O Ho Ho O O O O O Ho Ho Ho O O Ho O O O Ho O Ho Ho Ho Ho O O O O O Ho", "tags": "010011110010000101000110111100010010000011101100100010111111000110101101212112222211122112221222111211121121112222121111211121222112122222212111111111111111111111111111111111", "positions_angstrom": [[7.958, 3.794, 7.841], [6.272, 8.536, 10.165], [5.118, 6.359, 5.541], [9.864, 5.05, 6.29], [2.851, 9.793, 9.703], [0.539, 2.866, 9.834], [2.767, 6.563, 13.735], [4.564, 0.756, 14.206], [9.252, 0.925, 7.992], [0.346, 1.408, 5.859], [1.816, 6.923, 12.456], [6.62, 9.999, 7.855], [1.799, 3.466, 8.803], [5.679, 4.941, 7.63], [5.818, 0.955, 5.682], [1.23, 8.222, 11.718], [1.825, 1.175, 6.537], [6.906, 7.355, 11.083], [1.164, 7.209, 6.748], [4.845, 2.131, 6.233], [5.746, 4.946, 5.997], [6.453, 3.658, 9.924], [7.324, 7.98, 12.506], [1.703, 10.051, 6.542], [5.613, 1.94, 13.843], [2.505, 9.04, 11.112], [1.833, 4.908, 16.046], [5.983, 4.6, 17.195], [5.318, 7.782, 7.87], [0.31, 5.913, 7.322], [3.46, 8.271, 6.196], [9.722, 0.751, 13.468], [8.858, 8.914, 9.021], [5.643, 9.071, 8.804], [1.783, 0.247, 14.439], [2.117, 8.838, 8.621], [7.311, 4.863, 5.532], [4.976, 3.59, 5.481], [1.847, 2.175, 7.825], [2.095, 8.552, 7.023], [9.429, 7.508, 9.597], [8.314, 9.744, 18.01], [10.37, 0.336, 10.307], [9.296, 1.217, 6.363], [7.53, 5.911, 14.44], [3.066, 3.828, 9.712], [4.357, 10.012, 9.122], [9.771, 6.56, 8.347], [8.222, 6.724, 10.349], [6.4, 3.652, 8.314], [5.002, 7.804, 6.27], [8.697, 2.614, 5.787], [0.19, 7.717, 10.582], [8.28, 0.032, 5.813], [1.427, 1.862, 12.088], [4.811, 2.69, 12.604], [7.907, 0.879, 10.154], [9.026, 0.047, 9.363], [1.042, 1.448, 10.61], [3.686, 7.795, 14.289], [6.719, 10.214, 6.218], [3.318, 1.574, 5.959], [5.481, 2.404, 7.743], [4.86, 7.805, 17.151], [0.703, 7.409, 20.065], [8.514, 4.124, 6.344], [2.347, 0.8, 9.892], [6.064, 8.851, 5.593], [8.684, 1.961, 13.726], [5.805, 6.222, 11.45], [1.253, 4.799, 8.054], [0.346, 10.212, 14.015], [6.26, 2.415, 23.696], [9.218, 9.356, 21.37], [7.725, 2.413, 25.088], [4.965, 7.622, 21.791], [9.965, 4.089, 21.92], [1.007, 5.916, 23.699], [1.008, 9.42, 23.695], [1.01, 2.419, 23.705], [8.983, 9.429, 23.498], [3.771, 7.669, 25.454], [3.61, 1.257, 16.988], [8.503, 4.299, 17.67], [5.019, 4.259, 21.871], [6.577, 4.161, 25.518], [3.734, 9.43, 23.499], [6.969, 8.388, 17.103], [10.179, 0.734, 21.884], [3.77, 4.167, 25.465], [5.147, 7.664, 23.989], [7.73, 5.912, 25.087], [2.118, 6.89, 20.637], [1.332, 7.668, 25.508], [8.986, 2.416, 23.506], [5.141, 0.666, 23.988], [6.817, 3.873, 18.876], [5.93, 10.175, 17.138], [4.826, 0.672, 19.484], [10.391, 0.669, 23.99], [2.634, 1.431, 20.309], [6.378, 7.045, 20.145], [4.568, 9.551, 20.97], [6.583, 7.664, 25.514], [3.254, 7.385, 18.195], [2.766, 0.376, 18.504], [7.73, 9.417, 25.084], [4.449, 2.479, 20.85], [7.926, 7.706, 21.334], [3.194, 9.079, 19.627], [2.48, 5.916, 25.084], [6.257, 9.415, 23.699], [2.478, 2.417, 25.093], [9.017, 4.168, 25.462], [4.813, 3.321, 19.062], [1.326, 0.666, 25.517], [10.139, 9.448, 15.244], [2.488, 3.558, 15.387], [6.085, 8.989, 19.757], [5.014, 0.754, 21.936], [9.017, 0.665, 25.463], [10.164, 6.113, 19.881], [6.74, 2.54, 20.575], [8.511, 2.102, 21.331], [6.574, 0.666, 25.514], [1.046, 7.36, 18.333], [3.768, 0.669, 25.461], [1.329, 4.17, 25.519], [10.395, 7.669, 23.986], [6.748, 0.418, 18.811], [9.009, 5.875, 21.47], [10.394, 4.165, 23.994], [7.425, 5.188, 20.448], [8.984, 5.918, 23.502], [9.022, 7.67, 25.455], [3.737, 5.914, 23.502], [2.478, 9.42, 25.083], [3.734, 2.421, 23.507], [5.142, 4.162, 23.993], [8.922, 2.548, 15.239], [6.258, 5.912, 23.702], [3.608, 5.701, 21.354], [4.516, 6.297, 19.585], [2.518, 9.192, 17.199], [7.126, 1.418, 13.601], [0.025, 8.936, 19.874], [1.055, 2.584, 21.117], [9.632, 6.071, 17.763], [8.942, 7.613, 16.482], [7.36, 6.885, 18.435], [0.362, 9.041, 12.829], [8.804, 3.04, 12.521], [0.434, 4.519, 16.763], [8.665, 7.901, 14.331], [9.721, 2.445, 17.509], [7.404, 4.182, 15.647], [1.68, 6.034, 14.86], [9.677, 2.564, 19.817], [4.218, 3.406, 16.911], [0.783, 0.834, 17.974], [7.46, 2.099, 18.001], [6.68, 8.437, 15.103], [4.575, 4.354, 11.214], [7.953, 0.245, 20.664], [8.527, 2.867, 10.463], [5.711, 6.884, 13.723], [10.492, 9.306, 17.446], [4.192, 9.694, 15.787], [3.844, 5.452, 13.198], [2.924, 5.464, 17.15], [10.385, 7.557, 21.866], [5.607, 3.025, 15.068], [2.669, 3.989, 20.984], [2.722, 2.032, 13.762]]}, "structure_after_r2SCAN": {"cell_angstrom": [10.5, 10.5, 31.0], "elements": "O O O O Si O Si O O O O O Si O O Si Si Si O Si Si O O O Si O Si O O Si O O O Si O O O O O Si Si O O Si O O O O O Si Si O O O O O O Si Si O Si O O O Si Si O O Si O O Si O Hf Hf O O O O O O O O O O O O Hf O O Hf Hf O O O Hf Hf O O Hf O Hf Hf O Hf Hf Hf Hf O O Hf O Hf O O O O O O O O O O Hf O O O O Hf Hf Hf Hf O O O O Hf O Hf O O Hf O O O O Ho Ho O O O O O Ho Ho Ho O O Ho O O O Ho O Ho Ho Ho Ho O O O O O Ho", "tags": "010011110010000101000110111100010010000011101100100010111111000110101101212112222211122112221222111211121121112222121111211121222112122222212111111111111111111111111111111111", "positions_angstrom": [[7.958, 3.794, 7.841], [6.24, 8.494, 10.165], [5.118, 6.359, 5.541], [9.864, 5.05, 6.29], [2.855, 9.767, 9.722], [0.55, 2.854, 9.821], [2.672, 6.279, 13.587], [4.395, 0.335, 13.98], [9.252, 0.925, 7.992], [0.346, 1.408, 5.859], [1.846, 6.697, 12.242], [6.62, 9.999, 7.855], [1.799, 3.466, 8.803], [5.679, 4.941, 7.63], [5.818, 0.955, 5.682], [1.245, 8.062, 11.648], [1.825, 1.175, 6.537], [6.822, 7.246, 11.029], [1.164, 7.209, 6.748], [4.845, 2.131, 6.233], [5.746, 4.946, 5.997], [6.469, 3.604, 9.92], [7.208, 7.781, 12.491], [1.703, 10.051, 6.542], [5.443, 1.534, 13.674], [2.496, 8.969, 11.106], [1.568, 4.598, 15.825], [5.694, 4.218, 16.998], [5.318, 7.782, 7.87], [0.31, 5.913, 7.322], [3.46, 8.271, 6.196], [9.599, 0.473, 13.326], [8.858, 8.914, 9.021], [5.643, 9.071, 8.804], [1.606, -0.04, 14.383], [2.117, 8.838, 8.621], [7.311, 4.863, 5.532], [4.976, 3.59, 5.481], [1.847, 2.175, 7.825], [2.095, 8.552, 7.023], [9.394, 7.492, 9.583], [8.014, 9.393, 17.903], [10.34, 0.334, 10.275], [9.296, 1.217, 6.363], [7.309, 5.568, 14.344], [3.084, 3.789, 9.686], [4.357, 10.012, 9.122], [9.771, 6.56, 8.347], [8.181, 6.694, 10.307], [6.4, 3.652, 8.314], [5.002, 7.804, 6.27], [8.697, 2.614, 5.787], [0.199, 7.654, 10.493], [8.28, 0.032, 5.813], [1.299, 1.812, 12.095], [4.704, 2.376, 12.46], [7.86, 0.836, 10.123], [9.003, 0.031, 9.348], [1.015, 1.425, 10.595], [3.547, 7.519, 14.175], [6.719, 10.214, 6.218], [3.318, 1.574, 5.959], [5.481, 2.404, 7.743], [4.578, 7.449, 16.962], [0.369, 6.98, 19.898], [8.514, 4.124, 6.344], [2.343, 0.772, 9.926], [6.064, 8.851, 5.593], [8.498, 1.617, 13.62], [5.722, 6.09, 11.327], [1.253, 4.799, 8.054], [0.175, 9.922, 13.947], [5.861, 1.953, 23.483], [8.834, 8.909, 21.165], [7.326, 1.951, 24.876], [4.602, 7.172, 21.584], [9.553, 3.609, 21.7], [0.608, 5.453, 23.487], [0.608, 8.958, 23.483], [0.611, 1.956, 23.493], [8.584, 8.966, 23.286], [3.372, 7.207, 25.242], [3.292, 0.894, 16.755], [8.206, 3.878, 17.496], [4.647, 3.798, 21.655], [6.178, 3.699, 25.305], [3.335, 8.968, 23.287], [6.689, 8.036, 16.986], [9.811, 0.288, 21.675], [3.37, 3.705, 25.253], [4.748, 7.202, 23.777], [7.331, 5.45, 24.875], [1.766, 6.485, 20.528], [0.933, 7.206, 25.295], [8.586, 1.954, 23.294], [4.742, 0.204, 23.775], [6.497, 3.458, 18.676], [5.629, 9.806, 16.983], [4.452, 0.26, 19.279], [9.992, 0.206, 23.778], [2.26, 1.016, 20.085], [6.025, 6.625, 19.934], [4.192, 9.099, 20.774], [6.184, 7.201, 25.301], [2.96, 7.0, 17.979], [2.441, -0.018, 18.27], [7.331, 8.955, 24.872], [4.07, 2.039, 20.625], [7.559, 7.257, 21.134], [2.83, 8.668, 19.426], [2.08, 5.453, 24.872], [5.858, 8.953, 23.487], [2.079, 1.955, 24.881], [8.618, 3.705, 25.249], [4.473, 2.923, 18.857], [0.927, 0.203, 25.304], [9.892, 9.156, 15.128], [2.251, 3.247, 15.216], [5.725, 8.567, 19.546], [4.617, 0.308, 21.722], [8.618, 0.203, 25.25], [9.842, 5.669, 19.69], [6.397, 2.064, 20.32], [8.159, 1.673, 21.151], [6.175, 0.204, 25.301], [0.747, 6.95, 18.177], [3.369, 0.206, 25.249], [0.93, 3.707, 25.307], [9.996, 7.206, 23.774], [6.401, 0.048, 18.681], [8.652, 5.428, 21.257], [9.994, 3.703, 23.781], [7.055, 4.754, 20.256], [8.585, 5.456, 23.29], [8.623, 7.207, 25.243], [3.338, 5.451, 23.289], [2.08, 8.958, 24.871], [3.336, 1.958, 23.295], [4.743, 3.7, 23.78], [8.655, 2.156, 15.154], [5.859, 5.449, 23.49], [3.242, 5.253, 21.142], [4.158, 5.878, 19.377], [2.224, 8.806, 16.992], [6.965, 1.037, 13.451], [-0.332, 8.495, 19.696], [0.684, 2.119, 20.927], [9.335, 5.651, 17.59], [8.727, 7.285, 16.404], [7.068, 6.474, 18.256], [0.328, 8.761, 12.783], [8.594, 2.795, 12.506], [0.126, 4.258, 16.462], [8.49, 7.547, 14.288], [9.33, 1.971, 17.349], [7.127, 3.793, 15.485], [1.525, 5.731, 14.627], [9.324, 2.096, 19.619], [3.935, 3.033, 16.731], [0.458, 0.429, 17.784], [7.121, 1.693, 17.784], [6.524, 8.108, 14.997], [4.553, 4.141, 11.207], [7.56, -0.196, 20.529], [8.503, 2.787, 10.449], [5.584, 6.652, 13.61], [10.18, 8.894, 17.331], [3.926, 9.354, 15.622], [3.794, 5.185, 13.11], [2.644, 5.113, 16.959], [10.008, 7.107, 21.664], [5.366, 2.569, 14.947], [2.27, 3.554, 20.786], [2.604, 1.701, 13.723]]}, "notes_on_the_results": {"known_limit": "Where our DFT code holds a lanthanide's 4f shell in the core, it uses pslibrary's PAW files with an added f projector. That projector was set by agreement with VASP, so a repeat in VASP isn't wholly independent. "}, "run_times": ["melt and quench of 2 cells with the learned potential PET-MAD, 64 runs (174 atoms): 2,765 to 5,926 s each on 4 vCPUs (AMD EPYC, Intel Xeon).", "r²SCAN relaxation in our DFT code, 128 runs (174 atoms): 174 to 1,104 s each on 16 vCPUs (AMD EPYC, Intel Xeon).", "HSE06 single point in our DFT code, 4 runs (174 atoms): 585 to 1,023 s each on 16 vCPUs (AMD EPYC, Intel Xeon)."]}